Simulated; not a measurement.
{"formula": "KSn2VBr8", "space_group": "P-1", "property": "orbital make-up of the electronic states", "method": {"name": "r²SCAN+U+rVV10 (U = 1 eV on V), with Löwdin's projections of the states", "program": "our DFT code", "known_error": "In our tests on eleven compounds of Cr to Ni, VASP's U, which acts on other orbitals than our DFT code's, gave the d states 1 to 9 points more of the valence edge, in one made the lowest empty state another band's, and moved the d states' centre up by up to 0.4 eV and the anion's p down by up to 0.6 in the five where those were compared, while another choice of orbitals often changes a share by 10 to 60% of itself."}, "notes": ["Our DFT code projects the states on free atoms' orbitals, made orthogonal by Löwdin's method, and our own script averages over energy, so counts and shares are approximate.", "A shell's centre is the mean energy of the middle 80% of its filled states, over all its element's atoms, and its marks are the means around their 10% and 90% points. Its count includes its share of the bonds, so a formally empty shell has one too.", "Energies are from the valence-band top, and states are counted down to −17 eV. A shell may have gaps between its marks, so its centre is a mean and needn't be a level. Weight in a distant band can pull a mark far out, and the centre too.", "The U lowers the filled states of the shell that it acts on and raises the empty ones, so these figures depend on its size.", "The shares of the highest filled and the lowest empty state are means over any states that are degenerate with them. Those within 0.3 eV can differ, since a flatter band nearby can outweigh that state.", "The rest of the states lies in shells that aren't named, such as most elements' outer s, or in no orbital, as between the atoms. Most metals' empty p shells aren't projected on, so their neighbours' counts and shares take in part of that weight.", "These states are calculated without spin–orbit coupling, which would split Br 4p and Sn 5p.", "The remaining notes are on the crystal's structure and ground state.", "In our tests on five chlorides and bromides, the gap in r²SCAN with a U was up to 1.5 eV too narrow.", "r²SCAN+U+rVV10 can choose the wrong magnetic order, or give one to a crystal that really has none."], "caution": "The crystal's structure or ground state is in some doubt; see the notes after the results.", "values": {"filled_shells": {"K 3p": {"electrons_per_atom": 6.0, "centre_eV": -12.74, "lower_mark_eV": -12.8, "upper_mark_eV": -12.7}, "Sn 5s": {"electrons_per_atom": 1.9, "centre_eV": -4.82, "lower_mark_eV": -7.1, "upper_mark_eV": -0.3}, "Sn 5p": {"electrons_per_atom": 1.5, "centre_eV": null, "lower_mark_eV": null, "upper_mark_eV": -0.9}, "V 3d": {"electrons_per_atom": 3.5, "centre_eV": -1.8, "lower_mark_eV": -3.9, "upper_mark_eV": -0.3}, "Br 4p": {"electrons_per_atom": 5.4, "centre_eV": -2.07, "lower_mark_eV": -3.8, "upper_mark_eV": -0.7}}, "shares_within_0.3_eV_of_the_valence_band_top_percent": {"Br 4p": 61, "V 3d": 17, "Sn 5s": 17, "Sn 5p": 5, "the rest": 1}, "shares_within_0.3_eV_of_the_conduction_band_bottom_percent": {"V 3d": 82, "Br 4p": 15, "Sn 5p": 1, "the rest": 1}, "shares_of_the_highest_filled_state_percent": {"Br 4p": 59, "V 3d": 25, "Sn 5s": 12, "Sn 5p": 4, "the rest": 1}, "shares_of_the_lowest_empty_state_percent": {"V 3d": 83, "Br 4p": 15, "Sn 5p": 1, "the rest": 1}}, "structure": {"cell": {"a": 6.895, "b": 6.857, "c": 8.537, "alpha": 89.02, "beta": 71.88, "gamma": 97.88}, "sites": [["K", "1a", 0, 0, 0], ["Sn", "2i", 0.3506, 0.4467, 0.2681], ["V", "1b", 0, 0, 0.5], ["Br", "2i", 0.1012, 0.7008, 0.6113], ["Br", "2i", 0.2268, 0.2119, 0.6317], ["Br", "2i", 0.2527, 0.5495, -0.0083], ["Br", "2i", 0.3191, 0.0395, 0.227]], "relaxed_in": "r²SCAN+U+rVV10 (U = 1 eV on V)", "starting_structure": "a calculated one from the Alexandria database"}, "ground_state": {"method": "r²SCAN+U+rVV10", "program": "our DFT code", "energy_above_hull_meV_per_atom": 54, "magnetic_order": "antiferromagnetic", "kind_of_order_is_decided_in_this_method": false}, "notes_on_the_results": {"notes": ["Part of Sn 5p lies far down, among the s bands, which pull its lower mark down to −14.0 eV, and can pull its centre too, which comes out at −3.85 eV, so neither is given as a value.", "The highest energy at which K 3p holds most of the states is −12.68 eV, and the next band begins 6.00 eV above that.", "The remaining notes are on the crystal's structure and ground state.", "The crystal's relaxation moved far from the starting structure.", "The magnetic order is undecided, since the lowest states are too close to rank with confidence.", "The gap depends on the order: in r²SCAN+U+rVV10 and on the same k-points, another state, with a net moment of 2.0 μB per formula unit, has a gap that is 0.18 eV narrower.", "The electrons with a U may settle in several states, and this is the lowest that a search found in this cell."]}, "run_times": {"this_property": ["Our DFT code, r²SCAN+U+rVV10 single point with density of states (24 atoms, 3×3×3 k-mesh, 294-point k-mesh for the density of states, spin-polarised): 5.6 min on 16 vCPUs (Intel Xeon)."]}}